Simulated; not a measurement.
{"formula": "Cs2Rh2NpS6", "space_group": "C2/m", "property": "Mössbauer parameters", "of": {"nucleus": "237Np"}, "method": {"name": "r²SCAN+rVV10", "program": "dft", "known_error": "In our tests its isomer shifts missed 6 measured ones by 6 mm/s on average, of a range of 92."}, "notes": ["The parameters are for atoms at rest. They are calculated with harder PAW data than usual. Velocities are for the γ ray of 59.54 keV. The coupling is eQVzz, for the ground level's tabulated quadrupole moment Q of +3886 mb (Stone, IAEA, INDC(NDS)-0833, 2021).", "The isomer shift is against NpAl₂, from the density at the nucleus by a straight line that is fitted to the measured shifts of 6 sites. So few sites, of which only one is in a metal, make the known error itself unsure. The one of Np(VI) was missed by 16 mm/s when it was left out of the fit. We haven't compared this nucleus's calculated couplings with measured ones.", "Spin–orbit coupling is left out, which can move the gradients at and beside Np. In our tests it moved some heavy elements' by next to nothing, and Bi's in Bi₂Se₃ by over half.", "The gradients are those of the magnetic state, whose order, uneven filling of the orbitals or slight distortion can give a site a gradient or an asymmetry that the structure's symmetry forbids.", "The remaining notes are on the crystal's structure and ground state.", "A partly filled 5f shell has several states in r²SCAN, and a calculation can end in one that is up to 0.1 eV per atom above the lowest, with another gap and another ranking of the magnetic orders.", "The ground state's moments on neptunium are the spins alone, without the orbital moments that spin–orbit coupling brings. The real moments on neptunium, and their order, may be quite different, or they may vanish.", "r²SCAN puts the filled 5f levels of neptunium too high and the empty ones too low, so the real gap may be much wider than r²SCAN's.", "With spin–orbit coupling a gap in r²SCAN+rVV10 is usually too narrow, so it needn't be nearer the real one than the gap without.", "r²SCAN+rVV10 can choose the wrong magnetic order, or give one to a crystal that really has none."], "structure": {"cell": {"a": 6.175, "b": 10.866, "c": 8.413, "beta": 102.5}, "sites": [["Cs", "4g", 0, 0.1626, 0], ["Rh", "4h", 0, 0.3341, 0.5], ["Np", "2c", 0, 0, 0.5], ["S", "4i", 0.3209, 0, 0.3278], ["S", "8j", 0.2325, 0.1831, 0.6679]], "relaxed_in": "r²SCAN+rVV10", "starting_structure": "a calculated one from the Alexandria database"}, "values": {"sites": {"Np": {"isomer_shift_mm_per_s": -6, "quadrupole_coupling_mm_per_s": null}}}, "ground_state": {"method": "r²SCAN+rVV10", "program": "dft", "energy_above_hull_meV_per_atom": 11, "magnetic_order": "antiferromagnetic"}, "notes_on_the_results": {"notes": ["At Np the calculation gives a quadrupole coupling eQVzz of ±7.48 mm/s, from Vzz = ±3.82 and η = 0.99, with Vzz in 10²¹ V/m².", "No quadrupole coupling is given as a value, since the f shell may be partly filled, and this calculation can't be relied on for which of its orbitals are filled.", "No hyperfine field is given, since at Np it usually comes mostly from the 5f electrons' orbital moment, which needs spin–orbit coupling."]}, "run_times": {"this_property": ["r²SCAN+rVV10 single point with electric field gradients (22 atoms, 72 k-points, spin-polarised, 800 eV cutoff): 2.9 min on 16 vCPUs (AMD EPYC)."]}}